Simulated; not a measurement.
{"formula": "Ca4YTe5", "space_group": "I4/mmm", "property": "plasma frequency and Fermi velocity", "method": {"name": "r²SCAN+rVV10", "program": "The DFT code and BoltzTraP2 26.3.1", "known_error": "In our tests on 28 metals, its plasma frequencies missed the measured ones by 13% in the median and were mostly too high, most of all in the magnets Fe and FeSn, at 1.7 and 2.6 times the measured."}, "notes": ["BoltzTraP2 interpolated the bands from 456 irreducible k-points. The sums over the Fermi surface are at 300 K, without spin–orbit coupling. The plasma frequency is Drude's, unscreened. All electrons are taken to have one mean free path λ, which isn't calculated. Correlations that make electrons heavier are left out."], "values": {"plasma_frequency_eV": 2.31, "rms_fermi_velocity_1e5_m_per_s": 5.82, "resistivity_times_mean_free_path_1e-16_ohm_m2": 56.3, "lowest_plasma_frequency_eV": 0.78, "highest_plasma_frequency_eV": 2.77, "resistivity_times_mean_free_path_along_best_axis_1e-16_ohm_m2": 39.7, "resistivity_times_mean_free_path_along_worst_axis_1e-16_ohm_m2": 340}, "structure": {"cell": {"a": 4.44, "c": 31.534}, "sites": [["Ca", "4e", 0, 0, 0.1996], ["Ca", "4e", 0, 0, 0.4004], ["Y", "2a", 0, 0, 0], ["Te", "2b", 0, 0, 0.5], ["Te", "4e", 0, 0, 0.0983], ["Te", "4e", 0, 0, 0.3004]], "relaxed_in": "r²SCAN+rVV10", "starting_structure": "a calculated one from the Alexandria database"}, "ground_state": {"method": "r²SCAN+rVV10", "program": "dft", "energy_above_hull_meV_per_atom": 15, "magnetic_order": "none"}, "notes_on_the_results": {"notes": ["The plasma frequency is 2.77 eV in the ab plane and 0.78 along c, with a root mean square of 2.31. On their own k-mesh, these sums have 0.19 states per eV and atom at the Fermi level.", "The resistivity times λ is 39.7 × 10⁻¹⁶ Ω m² in the ab plane and 340 along c, with a harmonic mean of 56.3."]}, "run_times": {"this_property": ["r²SCAN+rVV10 single point with band energies, 7 runs (10 atoms, 243 k-points): from 9 s (bands at 35 k-points) to 32 s (bands at 320 k-points) on 16 vCPUs (AMD EPYC), summing to 2.3 min.", "BoltzTraP2, band interpolation and Boltzmann transport, 4 runs (10 atoms, 3 bands): from 3 s (35 irreducible k-points) to 4 s (456 irreducible k-points) on 4 vCPUs (AMD EPYC), summing to 13 s.", "Together these used 38 vCPU-minutes."]}}